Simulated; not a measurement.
{"formula": "YCu3Pt4O12", "space_group": "Im-3", "property": "relaxed structure and formation energy", "method": {"name": "r²SCAN+U (U = 3 eV on Cu)", "program": "our DFT code", "known_error": "On oxides, oxysalts and halides of mono- and divalent Cu in our tests, each left out of the fit of its elements' energies, it missed measured formation enthalpies by 0.02 eV per atom on average. Its competing phases and elements may have used any of our builds. Put on one zero, their energies agreed within 0.13 meV per atom in nine of ten, but about one magnetic run in fifty ended in another state."}, "notes": ["A learned potential took the relaxation's first steps, and DFT finished it. No distortion of lower symmetry was looked for, except any that an order of spins or orbitals brings, so the crystal may be unstable against one.", "The values with spin–orbit coupling rest on a further run, with no atom moved and the spins started along c. All the others leave it out. In our tests on six compounds, our DFT code and VASP differed by 0.01 eV per atom on average in the coupling's effect on the formation energy.", "The hull is built from a list of measured and predicted phases of these elements, in the same method. Most of those were relaxed by a learned potential and then loosely by DFT, which in a few left the potential's cell as it was.", "The energies of the metals with a U, and of O₂, F₂ and Cl₂, each have a shift that is fitted to measured formation enthalpies.", "The states at the Fermi level are averaged over about 0.1 eV.", "The formation energy is relative to hcp Y (ferromagnetic in r²SCAN, unlike the real metal; the moments lower that metal by about 40 meV per Y atom), Cu's fitted energy, fcc Pt and O₂'s fitted energy.", "Our list of phases has no other structure of this formula, so none was compared.", "r²SCAN+U can choose the wrong magnetic order, or give one to a crystal that really has none."], "caution": "Some of these results are doubtful; see the notes after them.", "structure": {"cell": {"a": 7.545}, "sites": [["Y", "2a", 0, 0, 0], ["Cu", "6b", 0, 0.5, 0.5], ["Pt", "8c", 0.25, 0.25, 0.25], ["O", "24g", 0, 0.1653, 0.2989]], "relaxed_in": "r²SCAN+U (U = 3 eV on Cu)", "before_relaxation": {"source": "a calculated one from the Open Quantum Materials Database", "space_group": "Im-3", "cell": {"a": 7.552}, "sites": [["Y", "2a", 0, 0, 0], ["Cu", "6b", 0, 0.5, 0.5], ["Pt", "8c", 0.25, 0.25, 0.25], ["O", "24g", 0, 0.1634, 0.3002]]}}, "values": {"formation_energy_eV_per_atom": -1.094, "energy_above_hull_meV_per_atom": 101, "band_gap_eV": 0.0, "states_at_fermi_level_per_eV_per_atom": 0.28, "unenhanced_sommerfeld_coefficient_mJ_per_K2_per_mol_of_atoms": 0.66, "density_g_per_cm3": 9.68, "volume_Å3_per_atom": 10.74, "magnetic_order": "ferromagnetic", "kind_of_order_is_decided_in_this_method": false, "net_moment_μB_per_formula_unit": 2.17, "formation_energy_with_spin_orbit_eV_per_atom": -1.109, "band_gap_with_spin_orbit_eV": 0.0, "states_at_fermi_level_with_spin_orbit_per_eV_per_atom": 0.29, "dimensions_of_bonding": 3, "is_polar": false, "nearest_neighbours_Å": {"Cu–O": 1.96, "Pt–O": 2.03, "Y–O": 2.58}, "neighbours": {"Y": "12 O at 2.58 Å [YO₁₂ icosahedron]", "Cu": "4 O at 1.96 Å [CuO₄ square, angles 79 to 101°]", "Pt": "6 O at 2.03 Å [PtO₆ octahedron, angles 86 to 94°]", "O": "1 Cu at 1.96 Å, 2 Pt at 2.03 Å and 1 Y at 2.58 Å"}, "shortest_distances_of_other_pairs_Å": {"Y–Pt": 3.27, "Cu–Pt": 3.27, "Y–Cu": 3.77, "Cu–Cu": 3.77, "Pt–Pt": 3.77}, "lowest_mixture_of_other_formulas": [{"formula": "Y2Pt2O7", "space_group": "Fd-3m", "share_of_atoms": 0.275, "formation_energy_eV_per_atom": -2.341, "structure_is_from": "the Materials Project"}, {"formula": "CuO", "space_group": "C2/c", "share_of_atoms": 0.25, "formation_energy_eV_per_atom": -0.813, "structure_is_from": "the Materials Project"}, {"formula": "CuPt3O6", "space_group": "Cmmm", "share_of_atoms": 0.25, "formation_energy_eV_per_atom": -0.741, "structure_is_from": "OQMD"}, {"formula": "PtO2", "space_group": "Pnnm", "share_of_atoms": 0.225, "formation_energy_eV_per_atom": -0.724, "structure_is_from": "the Materials Project"}], "energy_above_that_mixture_meV_per_atom": 101}, "notes_on_the_results": {"notes": ["Through its 12 O, Y shares faces with 8 Pt, and edges with 6 Cu. Through its 4 O, Cu shares edges with 2 Y, and corners with 8 Pt. Through its 6 O, Pt shares faces with 2 Y, and corners with 6 Cu and 6 Pt (Pt–O–Pt 137°).", "The magnetic order is undecided, since the lowest states are too close to rank with confidence.", "Occupations of the d shells' natural orbitals, out of 1 for each spin, with U = 3 eV on Cu: Cu, majority 1.00 × 2, 0.99, 0.98 × 2 and minority 1.00 × 2, 0.99, 0.98, 0.45.", "The electrons with a U may settle in several states, and this is the lowest that a search found in this cell.", "Its Fermi level lies about 0.2 eV above a gap of about 1.0 eV, with 1 electron between them for every 20 atoms.", "The crystal comes out as a metal with its U, which suits insulators: a U favours moments, and an order of charges or orbitals that would open a gap can be missed."]}, "run_times": {"relaxation_and_ground_state": ["The learned potential PET-MAD, first guess at the structure, which DFT may not use (20 atoms): 11 s on 4 vCPUs (AMD EPYC).", "Our DFT code, r²SCAN+U single point, 8 runs (20 atoms): from 9 s (5×5×5 k-mesh, light settings) to 29 s (4×4×4 k-mesh, spin-polarised) on 4 vCPUs (Intel Xeon), summing to 2.5 min.", "Our DFT code, r²SCAN+U single point, 7 runs (spin-polarised): from 15 s (20 atoms, 5×5×5 k-mesh, light settings) to 69 s (40 atoms, 54 k-points, light settings) on 16 vCPUs (Intel Xeon), summing to 4.8 min.", "Our DFT code, r²SCAN+U search for the lowest filling of the orbitals, 2 runs (20 atoms, 3×3×3 k-mesh, spin-polarised, light settings): 23 to 26 s each on 4 vCPUs (Intel Xeon).", "Our DFT code, r²SCAN+U relaxation (20 atoms, 6×6×6 k-mesh, spin-polarised, 4 steps): 19 s on 16 vCPUs (Intel Xeon).", "Our DFT code, r²SCAN+U single point with band energies, 2 runs (20 atoms, 8×8×8 k-mesh, spin-polarised): 22 s (bands at 57 k-points) and 22 s (bands at 24 k-points) on 16 vCPUs (Intel Xeon).", "Our DFT code, r²SCAN+U single point with density of states (20 atoms, 5×5×5 k-mesh, 10×10×10 k-mesh for the density of states, spin-polarised): 27 s on 16 vCPUs (Intel Xeon).", "Our DFT code, r²SCAN+U+SOC single point with density of states (20 atoms, 5×5×5 k-mesh, 10×10×10 k-mesh for the density of states): 2.4 min on 16 vCPUs (Intel Xeon).", "Together these used 2.6 vCPU-hours."]}}